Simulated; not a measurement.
{"formula": "MoMnCo", "space_group": "Imma", "property": "magnetic moments under pressure", "method": {"name": "r²SCAN, from cells of slightly less and more volume with the shape and atoms relaxed, at 0 K", "program": "dft", "known_error": "In our tests of r²SCAN on three strongly magnetic metals, the net moment's fall with pressure was within 12% of the measured one in two of them, but three times too small in YFe₂, and in 29 crystals whose d ln m/d ln V was 1 or more, another meta-GGA found no magnetic order in half, and typically differed by a factor of two in the rest."}, "notes": ["r²SCAN can give V, Cr or Mn moments that are too large, or that the real metal lacks, and may then make it far too soft. In one test, on ten metals in which a third or more of the atoms were of those elements and had at least 1 μB, three bulk moduli were 24 to 43% below the measured ones, and the rest within 18%.", "The remaining notes are on the crystal's structure and ground state.", "r²SCAN puts the magnetic metals Cr, Fe and Co too low in energy beside many of their compounds, so one that has been made can seem unstable, most of all where that element is among its competing phases.", "r²SCAN can give a metal moments that are too large, or that the real one lacks, and can choose the wrong order."], "values": {"log_moment_slope_with_log_volume": 1.57, "hydrostatic_bulk_modulus_GPa": 218}, "structure": {"cell": {"a": 4.69, "b": 4.795, "c": 6.69}, "sites": [["Mo", "4e", 0, 0.25, 0.6283], ["Mn", "4c", 0.25, 0.25, 0.25], ["Co", "4a", 0, 0, 0]], "relaxed_in": "r²SCAN", "starting_structure": "a calculated one from the Alexandria database"}, "ground_state": {"method": "r²SCAN", "program": "dft", "energy_above_hull_meV_per_atom": 199, "magnetic_order": "antiferromagnetic"}, "notes_on_the_results": {"notes": ["With 2% less and more volume (steps of 0.02 in ln V), and the shape and atoms relaxed, in the same magnetic order, the pressure changes by +4.56 and −4.15 GPa, which is a bulk modulus of 218 GPa. Each 1% of volume changes a by 0.37%, b by 0.32% and c by 0.31%.", "The integral of the spin density's size, which is 1.19 μB per atom, changes by −3.20% when squeezed and by +3.10% when stretched, so d ln m/d ln V is 1.57."]}, "run_times": {"this_property": ["r²SCAN relaxation in a fixed cell, 6 runs (6 atoms, 1,152 k-points, spin-polarised): from 11 s (1 step) to 41 s (3 steps) on 16 vCPUs, summing to 2.4 min."]}}